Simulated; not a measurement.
{"formula": "Mg6NiCrO8", "space_group": "P4/mmm", "property": "band gap", "method": {"name": "HSE06, without phonons or spin–orbit coupling", "program": "dft", "known_error": "In our tests on 44 magnetic insulators of 3d metals, HSE06 missed the measured gap, mostly an edge of absorption, by 0.7 eV on average, and was usually too wide."}, "notes": ["Excitations within a partly filled d shell can absorb light far below this gap.", "The remaining notes are on the crystal's structure and ground state.", "r²SCAN+U can choose the wrong magnetic order, or give one to a crystal that really has none."], "caution": "The crystal's structure or ground state is in some doubt; see the notes after the results.", "structure": {"cell": {"a": 4.179, "c": 8.654}, "sites": [["Mg", "1a", 0, 0, 0], ["Mg", "1b", 0, 0, 0.5], ["Mg", "4i", 0, 0.5, 0.2429], ["Ni", "1c", 0.5, 0.5, 0], ["Cr", "1d", 0.5, 0.5, 0.5], ["O", "2e", 0, 0.5, 0.5], ["O", "2f", 0, 0.5, 0], ["O", "2g", 0, 0, 0.2507], ["O", "2h", 0.5, 0.5, 0.2396]], "relaxed_in": "r²SCAN+U (U = 2.4 eV on Ni and 1 eV on Cr)", "starting_structure": "a calculated one from the Alexandria database"}, "values": {"band_gap_eV": 2.61, "gap_type": null, "least_direct_gap_eV": null, "sizes_of_the_largest_moments_within_atomic_spheres_μB": {"Cr": 3.14, "Ni": 1.64}}, "ground_state": {"method": "r²SCAN+U", "program": "dft", "energy_above_hull_meV_per_atom": 111, "band_gap_eV": 1.1, "magnetic_order": "antiferromagnetic"}, "notes_on_the_results": {"notes": ["Whether the gap is direct is left open, since the calculated cell, of 32 atoms, is nearly 16 copies of a smaller one, whose bands it folds together.", "The remaining notes are on the crystal's structure and ground state.", "The lowest calculated mixture of competing phases rests on the fitted energy of Ni, with which that metal's compounds are usually off by 0.1 eV for each of its atoms, and seldom by over 0.3. Alloys and other metal-rich compounds of Ni are left out in r²SCAN+U, and one of them might lower the mixture.", "Against the structure on which the magnetic orders were first compared, the lowest one's relaxation strains the crystal by up to 3.4% and shifts atoms by up to 0.14 Å."]}, "run_times": {"this_property": ["HSE06 single point with band energies (32 atoms, 32 k-points, bands at 2 k-points, spin-polarised): 47 s on 16 vCPUs (AMD EPYC)."]}}